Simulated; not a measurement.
{"formula": "K7TaAs4", "space_group": "Pmn2_1", "property": "infrared spectrum", "method": {"name": "r²SCAN+rVV10, from the harmonic vibrations at Γ and the Born charges, with the response to a field in r²SCAN", "program": "dft", "known_error": "In our tests of r²SCAN on 200 measured infrared and Raman lines of 41 crystals, half of the frequencies were within 1.6% and nine in ten within 7%, soft ones worst, but no intensity was compared with a measurement."}, "notes": ["By symmetry, the optical modes are 15A2, seen in Raman spectra alone; and 20A1 + 14B1 + 20B2, seen in both Raman and infrared spectra.", "Only a few kinds of bond are examined in naming a mode's motion, so it may also stretch others.", "The lines are at their harmonic, transverse frequencies. Stability away from Γ wasn't calculated. Intensities are areas, averaged over directions and for a mole of the formula as it's written. A relative one has the largest as 100, and is null where symmetry forbids the line. Brackets give the direction of the field that is absorbed. Only the main shares of the kinetic energy are given.", "The values leave out spin–orbit coupling.", "The remaining notes are on the crystal's structure and ground state.", "The gap in r²SCAN+rVV10 is typically 20 to 30% too narrow, by our tests."], "caution": "Some of these results are doubtful; see the notes after them.", "values": {"infrared_active_lines": 54, "strongest_line_cm-1": 213, "its_intensity_km_per_mol": 300, "total_intensity_km_per_mol": 1791, "highest_polar_longitudinal_frequency_cm-1": 253, "lines": [{"frequency_cm-1": 44, "symmetry": "A2", "relative_intensity": null, "raman_active": true, "kinetic_energy": "As 42%, K 39%, Ta 19%"}, {"frequency_cm-1": 45, "symmetry": "A2", "relative_intensity": null, "raman_active": true, "kinetic_energy": "K 66%, As 34%"}, {"frequency_cm-1": 50, "symmetry": "A1 (∥ c)", "relative_intensity": 2, "raman_active": true, "kinetic_energy": "As 38%, Ta 32%, K 31%", "motion": "shifts TaAs₄ groups"}, {"frequency_cm-1": 53, "symmetry": "B1 (∥ a)", "relative_intensity": 3, "raman_active": true, "kinetic_energy": "K 84%, As 16%"}, {"frequency_cm-1": 53, "symmetry": "B2 (∥ b)", "relative_intensity": 0, "raman_active": true, "kinetic_energy": "As 38%, K 33%, Ta 29%", "motion": "shifts TaAs₄ groups"}, {"frequency_cm-1": 60, "symmetry": "B1 (∥ a)", "relative_intensity": 4, "raman_active": true, "kinetic_energy": "K 58%, As 42%"}, {"frequency_cm-1": 61, "symmetry": "B1 (∥ a)", "relative_intensity": 13, "raman_active": true, "kinetic_energy": "K 80%"}, {"frequency_cm-1": 62, "symmetry": "A1 (∥ c)", "relative_intensity": 12, "raman_active": true, "kinetic_energy": "K 92%"}, {"frequency_cm-1": 67, "symmetry": "B2 (∥ b)", "relative_intensity": 8, "raman_active": true, "kinetic_energy": "K 55%, As 42%"}, {"frequency_cm-1": 70, "symmetry": "A1 (∥ c)", "relative_intensity": 4, "raman_active": true, "kinetic_energy": "K 58%, As 41%"}, {"frequency_cm-1": 72, "symmetry": "A2", "relative_intensity": null, "raman_active": true, "kinetic_energy": "K 58%, As 30%"}, {"frequency_cm-1": 73, "symmetry": "A2", "relative_intensity": null, "raman_active": true, "kinetic_energy": "K 71%, As 25%"}, {"frequency_cm-1": 75, "symmetry": "A1 (∥ c)", "relative_intensity": 6, "raman_active": true, "kinetic_energy": "K 63%, As 33%"}, {"frequency_cm-1": 78, "symmetry": "B2 (∥ b)", "relative_intensity": 12, "raman_active": true, "kinetic_energy": "K 72%"}, {"frequency_cm-1": 82, "symmetry": "B2 (∥ b)", "relative_intensity": 2, "raman_active": true, "kinetic_energy": "K 96%"}, {"frequency_cm-1": 83, "symmetry": "A1 (∥ c)", "relative_intensity": 5, "raman_active": true, "kinetic_energy": "K 83%"}, {"frequency_cm-1": 83, "symmetry": "A2", "relative_intensity": null, "raman_active": true, "kinetic_energy": "K 66%, As 33%"}, {"frequency_cm-1": 87, "symmetry": "A1 (∥ c)", "relative_intensity": 16, "raman_active": true, "kinetic_energy": "K 72%"}, {"frequency_cm-1": 88, "symmetry": "B1 (∥ a)", "relative_intensity": 0, "raman_active": true, "kinetic_energy": "K 66%, As 33%"}, {"frequency_cm-1": 88, "symmetry": "B2 (∥ b)", "relative_intensity": 1, "raman_active": true, "kinetic_energy": "K 78%, As 21%"}, {"frequency_cm-1": 88, "symmetry": "A2", "relative_intensity": null, "raman_active": true, "kinetic_energy": "K 67%, As 21%"}, {"frequency_cm-1": 89, "symmetry": "B1 (∥ a)", "relative_intensity": 22, "raman_active": true, "kinetic_energy": "K 59%, As 26%, Ta 15%"}, {"frequency_cm-1": 93, "symmetry": "A1 (∥ c)", "relative_intensity": 2, "raman_active": true, "kinetic_energy": "K 60%, As 38%"}, {"frequency_cm-1": 94, "symmetry": "B1 (∥ a)", "relative_intensity": 4, "raman_active": true, "kinetic_energy": "As 58%, K 42%", "motion": "turns TaAs₄ groups"}, {"frequency_cm-1": 99, "symmetry": "A2", "relative_intensity": null, "raman_active": true, "kinetic_energy": "K 82%, As 18%"}, {"frequency_cm-1": 102, "symmetry": "A2", "relative_intensity": null, "raman_active": true, "kinetic_energy": "K 56%, As 43%"}, {"frequency_cm-1": 103, "symmetry": "B2 (∥ b)", "relative_intensity": 6, "raman_active": true, "kinetic_energy": "K 52%, As 43%"}, {"frequency_cm-1": 104, "symmetry": "B1 (∥ a)", "relative_intensity": 6, "raman_active": true, "kinetic_energy": "K 54%, As 45%"}, {"frequency_cm-1": 105, "symmetry": "B2 (∥ b)", "relative_intensity": 4, "raman_active": true, "kinetic_energy": "K 51%, As 40%"}, {"frequency_cm-1": 109, "symmetry": "A1 (∥ c)", "relative_intensity": 0, "raman_active": true, "kinetic_energy": "K 72%, As 24%"}, {"frequency_cm-1": 110, "symmetry": "A2", "relative_intensity": null, "raman_active": true, "kinetic_energy": "As 56%, K 35%"}, {"frequency_cm-1": 112, "symmetry": "B2 (∥ b)", "relative_intensity": 7, "raman_active": true, "kinetic_energy": "K 56%, As 33%"}, {"frequency_cm-1": 113, "symmetry": "B1 (∥ a)", "relative_intensity": 5, "raman_active": true, "kinetic_energy": "K 61%, As 37%"}, {"frequency_cm-1": 117, "symmetry": "B2 (∥ b)", "relative_intensity": 0, "raman_active": true, "kinetic_energy": "K 82%"}, {"frequency_cm-1": 117, "symmetry": "A1 (∥ c)", "relative_intensity": 0, "raman_active": true, "kinetic_energy": "As 52%, K 32%, Ta 15%", "motion": "bends TaAs₄ groups"}, {"frequency_cm-1": 121, "symmetry": "A1 (∥ c)", "relative_intensity": 0, "raman_active": true, "kinetic_energy": "K 58%, As 40%"}, {"frequency_cm-1": 122, "symmetry": "A2", "relative_intensity": null, "raman_active": true, "kinetic_energy": "K 87%"}, {"frequency_cm-1": 123, "symmetry": "B2 (∥ b)", "relative_intensity": 5, "raman_active": true, "kinetic_energy": "As 48%, K 45%"}, {"frequency_cm-1": 123, "symmetry": "B2 (∥ b)", "relative_intensity": 0, "raman_active": true, "kinetic_energy": "As 50%, K 44%"}, {"frequency_cm-1": 124, "symmetry": "B1 (∥ a)", "relative_intensity": 3, "raman_active": true, "kinetic_energy": "K 60%, As 35%"}, {"frequency_cm-1": 127, "symmetry": "A1 (∥ c)", "relative_intensity": 10, "raman_active": true, "kinetic_energy": "K 91%"}, {"frequency_cm-1": 130, "symmetry": "B2 (∥ b)", "relative_intensity": 16, "raman_active": true, "kinetic_energy": "K 84%, As 16%"}, {"frequency_cm-1": 131, "symmetry": "A2", "relative_intensity": null, "raman_active": true, "kinetic_energy": "K 64%, As 35%"}, {"frequency_cm-1": 132, "symmetry": "A1 (∥ c)", "relative_intensity": 0, "raman_active": true, "kinetic_energy": "As 62%, K 37%"}, {"frequency_cm-1": 134, "symmetry": "B1 (∥ a)", "relative_intensity": 2, "raman_active": true, "kinetic_energy": "K 70%, As 30%"}, {"frequency_cm-1": 134, "symmetry": "A2", "relative_intensity": null, "raman_active": true, "kinetic_energy": "K 74%, As 24%"}, {"frequency_cm-1": 135, "symmetry": "A1 (∥ c)", "relative_intensity": 14, "raman_active": true, "kinetic_energy": "K 77%, As 21%"}, {"frequency_cm-1": 137, "symmetry": "B2 (∥ b)", "relative_intensity": 19, "raman_active": true, "kinetic_energy": "K 67%, As 30%"}, {"frequency_cm-1": 139, "symmetry": "A1 (∥ c)", "relative_intensity": 2, "raman_active": true, "kinetic_energy": "K 78%, As 16%"}, {"frequency_cm-1": 143, "symmetry": "A2", "relative_intensity": null, "raman_active": true, "kinetic_energy": "K 68%, As 32%"}, {"frequency_cm-1": 144, "symmetry": "A1 (∥ c)", "relative_intensity": 7, "raman_active": true, "kinetic_energy": "K 89%"}, {"frequency_cm-1": 146, "symmetry": "B2 (∥ b)", "relative_intensity": 29, "raman_active": true, "kinetic_energy": "K 90%"}, {"frequency_cm-1": 147, "symmetry": "B1 (∥ a)", "relative_intensity": 12, "raman_active": true, "kinetic_energy": "K 89%"}, {"frequency_cm-1": 149, "symmetry": "B2 (∥ b)", "relative_intensity": 7, "raman_active": true, "kinetic_energy": "K 83%, As 17%"}, {"frequency_cm-1": 153, "symmetry": "B1 (∥ a)", "relative_intensity": 27, "raman_active": true, "kinetic_energy": "K 71%, As 29%"}, {"frequency_cm-1": 159, "symmetry": "B2 (∥ b)", "relative_intensity": 9, "raman_active": true, "kinetic_energy": "K 91%"}, {"frequency_cm-1": 162, "symmetry": "B1 (∥ a)", "relative_intensity": 13, "raman_active": true, "kinetic_energy": "K 69%, As 31%"}, {"frequency_cm-1": 162, "symmetry": "A2", "relative_intensity": null, "raman_active": true, "kinetic_energy": "K 65%, As 35%"}, {"frequency_cm-1": 163, "symmetry": "A1 (∥ c)", "relative_intensity": 25, "raman_active": true, "kinetic_energy": "K 95%"}, {"frequency_cm-1": 173, "symmetry": "B2 (∥ b)", "relative_intensity": 0, "raman_active": true, "kinetic_energy": "K 75%, As 25%"}, {"frequency_cm-1": 176, "symmetry": "A1 (∥ c)", "relative_intensity": 2, "raman_active": true, "kinetic_energy": "K 73%, As 27%"}, {"frequency_cm-1": 213, "symmetry": "B1 (∥ a)", "relative_intensity": 100, "raman_active": true, "kinetic_energy": "As 55%, Ta 44%", "motion": "stretches Ta–As antisymmetrically"}, {"frequency_cm-1": 217, "symmetry": "A1 (∥ c)", "relative_intensity": 16, "raman_active": true, "kinetic_energy": "As 77%, Ta 23%", "motion": "stretches Ta–As"}, {"frequency_cm-1": 223, "symmetry": "A2", "relative_intensity": null, "raman_active": true, "kinetic_energy": "As 59%, Ta 39%", "motion": "stretches Ta–As antisymmetrically"}, {"frequency_cm-1": 223, "symmetry": "B2 (∥ b)", "relative_intensity": 10, "raman_active": true, "kinetic_energy": "As 82%", "motion": "stretches Ta–As"}, {"frequency_cm-1": 231, "symmetry": "A1 (∥ c)", "relative_intensity": 11, "raman_active": true, "kinetic_energy": "As 66%, Ta 33%", "motion": "stretches Ta–As antisymmetrically"}, {"frequency_cm-1": 239, "symmetry": "A1 (∥ c)", "relative_intensity": 54, "raman_active": true, "kinetic_energy": "As 74%, Ta 25%", "motion": "stretches Ta–As"}, {"frequency_cm-1": 240, "symmetry": "B2 (∥ b)", "relative_intensity": 53, "raman_active": true, "kinetic_energy": "As 67%, Ta 29%", "motion": "stretches Ta–As antisymmetrically"}, {"frequency_cm-1": 244, "symmetry": "B2 (∥ b)", "relative_intensity": 6, "raman_active": true, "kinetic_energy": "As 64%, Ta 34%", "motion": "stretches Ta–As antisymmetrically"}]}, "structure": {"cell": {"a": 10.118, "b": 9.11, "c": 8.223}, "sites": [["K", "2a", 0, 0.0415, 0], ["K", "2a", 0, 0.3426, 0.2046], ["K", "2a", 0, 0.9104, 0.4722], ["K", "4b", 0.2088, 0.5351, 0.4918], ["K", "4b", 0.2145, 0.167, 0.6618], ["Ta", "2a", 0, 0.6782, 0.8678], ["As", "2a", 0, 0.4136, 0.7888], ["As", "2a", 0, 0.6857, 0.1687], ["As", "4b", 0.2051, 0.8107, 0.7717]], "relaxed_in": "r²SCAN+rVV10", "starting_structure": "a measured one from the Crystallography Open Database"}, "ground_state": {"method": "r²SCAN+rVV10", "program": "dft", "energy_above_hull_meV_per_atom": 0, "magnetic_order": "none"}, "notes_on_the_results": {"notes": ["The Born charges, as means over directions and each element's atoms, are 1.05 for K, 1.97 for Ta and −2.32 for As. A line's dipole needn't follow from the mean Born charges, since their principal values run from 0.48 to 1.68 for K, from 1.60 to 2.34 for Ta and from −4.29 to −1.26 for As.", "The stiffness against its softest strain is too small, or too uncertain, to tell whether the structure is mechanically stable."]}, "run_times": {"this_property": ["r²SCAN+rVV10 finite-difference Γ-point phonons with their ground state (24 atoms, 24 k-points): 13 min on 16 vCPUs (Intel Xeon).", "r²SCAN DFPT permittivity and Born charges with their ground state (24 atoms, 24 k-points, further k-points of its own for the field's response): 69 s on 16 vCPUs (Intel Xeon).", "Together these used 3.8 vCPU-hours."]}}